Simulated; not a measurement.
{"formula": "Rb2C2O4", "space_group": "P2_1/c", "property": "electronic permittivity and Born charges", "method": {"name": "HSE06 perturbation theory, with the ions held, on the structure from r²SCAN", "program": "dft", "known_error": "In our tests of HSE06 on 19 crystals without moments, the electronic permittivity was typically 2% from the measured one, and at worst 35% too low."}, "notes": ["The indices and the reflectance, at normal incidence, hold well below the gap and above the vibrations, and the polarisability is by Clausius and Mossotti's relation. A single permittivity is a mean over directions, and the single index and the reflectance follow from the mean electronic permittivity. The principal indices are listed lowest first, and the birefringence is their spread.", "Tensors have x along a and y in the plane of a and b, and a Born tensor is that of the atom at its site's listed position, with a row for each direction of the field. An element's sites are numbered in the structure's order.", "The structure's stability wasn't tested in HSE06.", "The remaining notes are on the crystal's structure and ground state.", "The gap in r²SCAN is typically 20 to 30% too narrow, by our tests."], "values": {"electronic_permittivity": 2.28, "refractive_index": 1.51, "principal_refractive_indices": [1.493, 1.509, 1.523], "birefringence": 0.03, "reflectance_below_the_gap": 0.041, "electronic_polarisability_Å3_per_formula_unit": 9.53, "electronic_permittivity_tensor": [[2.3, 0, -0.02], [0, 2.23, 0], [-0.02, 0, 2.29]], "born_charges_e": [{"site": "Rb1", "mean": 1.28, "tensor": [[1.28, -0.01, -0.02], [0, 1.33, 0.06], [0, 0.02, 1.24]]}, {"site": "Rb2", "mean": 1.24, "tensor": [[1.19, 0.03, 0.04], [0.03, 1.19, 0.03], [0, 0.02, 1.34]]}, {"site": "C1", "mean": 1.43, "tensor": [[1.47, -0.88, -0.4], [-0.86, 2.17, -0.51], [-0.42, -0.43, 0.66]]}, {"site": "C2", "mean": 1.44, "tensor": [[1.57, 0.73, 0.64], [0.72, 0.49, 0.27], [0.67, 0.31, 2.26]]}, {"site": "O1", "mean": -1.36, "tensor": [[-1.7, 0.51, 0.37], [0.67, -1.4, -0.07], [0.24, -0.02, -0.98]]}, {"site": "O2", "mean": -1.35, "tensor": [[-1.04, -0.35, 0.01], [-0.15, -1.95, -0.53], [0.13, -0.37, -1.07]]}, {"site": "O3", "mean": -1.32, "tensor": [[-1.0, -0.14, -0.35], [-0.14, -0.78, -0.14], [-0.09, -0.05, -2.19]]}, {"site": "O4", "mean": -1.36, "tensor": [[-1.78, 0.51, -0.3], [0.46, -1.04, 0.11], [-0.52, 0.3, -1.26]]}]}, "structure": {"cell": {"a": 6.292, "b": 10.405, "c": 8.268, "beta": 98.48}, "sites": [["Rb", "4e", 0.2137, 0.2026, 0.0214], ["Rb", "4e", 0.2675, 0.5844, 0.1642], ["C", "4e", 0.1889, 0.5561, 0.775], ["C", "4e", 0.333, 0.6089, 0.6572], ["O", "4e", 0.0395, 0.6282, 0.8061], ["O", "4e", 0.2328, 0.054, 0.3354], ["O", "4e", 0.2666, 0.6015, 0.5065], ["O", "4e", 0.493, 0.1588, 0.7766]], "relaxed_in": "r²SCAN", "starting_structure": "a calculated one from the Materials Project"}, "ground_state": {"method": "r²SCAN", "program": "dft", "energy_above_hull_meV_per_atom": 31, "magnetic_order": "none"}, "run_times": {"this_property": ["HSE06 single point (32 atoms, 6 k-points): 8 s on 16 vCPUs (AMD EPYC).", "HSE06 DFPT permittivity and Born charges with their ground state (32 atoms, 6 k-points, further k-points of its own for the field's response): 56 s on 16 vCPUs (AMD EPYC).", "Together these used 17 vCPU-minutes."]}}